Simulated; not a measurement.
{"property": "how strain changes a hop's barrier", "host": "bcc Nb", "formula": "Nb", "defect": "Si on a site of Nb paired with a vacancy of Nb", "symbol": "Si_Nb–v_Nb", "method": "Plane-wave PAW DFT, in a supercell of 128 sites with 4×4×4 k-points, Methfessel–Paxton smearing of 0.2 eV and the defect's own symmetry, at 0 K and without vibrations, dispersion or spin–orbit coupling. The starts are the lowest form and the highest saddle of the lowest path for long-range travel that a search with elastic bands had found in r²SCAN, without strain and with an older build. That path keeps the vacancy within 4.7 Å of the guest. PBEsol relaxed the atoms to 0.005 eV/Å without strain, and to 0.01 at each strain of the series. The saddle, to twice those forces, came from a minimum-mode search on 2×2×2 k-points that tested its curvature and order once but not its ends, and was mostly followed by relaxations across that mode and our own Newton steps along it. r²SCAN and RPBE each moved the atoms again, without strain. Each method has its own lattice and elastic constants, and its cutoff's middle is 390 eV in PBEsol, 450 eV in r²SCAN and 390 eV in RPBE. Each relaxed cell was searched for lower electronic states of that symmetry. A strained one starts from the unstrained structure and magnetic order, so another form may come lower under strain. Dipoles come from the stress less the perfect supercell's, averaged over the defect's own symmetry.", "known_error": "This kind missed its check against measurements. The main methods missed five measured migration volumes, all small and four of them in metals, by 93% of their mean size on average, and one in its sign. PBEsol came within 15% on average of ten activation volumes of diffusion in Cu, Ag, Au and Al, but those are mostly the vacancy's formation. Five interstitials' anisotropies at rest in bcc metals came within 4% on average, though four were measured only as one range. No compound or saddle's anisotropy was checked. The k-mesh suits the barrier and the migration volume, in which its error mostly cancels, but is coarse for each state's own relaxation volume and dipole. ", "definitions": "Strain and stress are positive in tension. The conventional cell's a lies along x and its b in the plane of x and y, and tensors are listed as xx, yy, zz, yz, xz and xy. The elastic dipole is minus the formation energy's slope in the strain, with the atoms' chemical potentials fixed. The relaxation volume is that energy's slope in the pressure, where 1 Å³ is 6.24 meV/GPa. It's the crystal's change of volume at a fixed number of sites. An atom's listed neighbours are only its nearest, and may leave out bonds that are over about a tenth longer. So these volumes and the series leave out the new site that a vacancy's atom may take elsewhere, which its formation volume and enthalpy would include. The barrier is the saddle's energy over the lowest form's, which needn't lie beside it, and leaves out the defect's formation. The migration dipole is the saddle's less the mean over the lowest form's orientations, and a positive migration volume means that pressure raises the barrier. Under biaxial strain the crystal is a film on the named plane with a free face, and under uniaxial stress a bar along the named direction with free sides, both by linear elasticity. Slopes are for the printed orientation under each equivalent plane or direction. The series takes at each sign the one that lowers the energy most, as if the defect could turn, and does so for the form and the saddle separately, so it gives the easiest copy of this hop, which needn't be enough for long-range travel. The barrier's slopes hold only while a strain splits the lowest form's orientations by less than kT.", "notes": ["PBEsol's C44 for niobium is about half the measured one.", "The test that the saddle is of first order didn't settle."], "host_crystal": {"space_group": "Im-3m", "a_b_c_Å": {"PBEsol": [3.271, 3.271, 3.271], "r²SCAN": [3.303, 3.303, 3.303], "RPBE": [3.329, 3.329, 3.329]}, "volume_per_atom_Å3": {"PBEsol": 17.51, "r²SCAN": 18.02, "RPBE": 18.45}, "bulk_modulus_GPa": {"PBEsol": 182, "r²SCAN": 175, "RPBE": 163}, "elastic_constants_in_PBEsol_GPa": {"C11": 265, "C12": 141, "C44": 15}}, "lowest_form": {"structure_in_PBEsol": {"point_group_within_0.04_Å": "4mm", "in_words": "One Si has 8 Nb at 2.75 to 2.82 Å and 1 Nb at 3.03 Å, and lies on a site of Nb, which in the perfect crystal has 8 neighbours at a mean 2.83 Å. A site of Nb, which in the perfect crystal has 8 neighbours at a mean 2.83 Å, is empty, with 8 Nb at 2.63 to 2.73 Å from its middle.", "nearest_atoms_Å": ["Si -1.70 0.00 0.00", "Nb 0.15 1.50 -1.50", "Nb 0.15 1.50 1.50", "Nb 0.15 -1.50 -1.50", "Nb 0.15 -1.50 1.50", "Nb 3.30 1.57 -1.57", "Nb 3.30 1.57 1.57", "Nb 3.30 -1.57 -1.57", "Nb 3.30 -1.57 1.57", "Nb -3.17 -1.65 -1.65", "Nb -3.17 -1.65 1.65", "Nb -3.17 1.65 -1.65", "Nb -3.17 1.65 1.65", "Nb -4.74 0.00 0.00"]}, "Bader_charges_and_volumes_in_PBEsol": "Si -1.04 e and 18.5 Å³", "elastic_dipole_eV": {"PBEsol": [-13.2, -16.5, -16.5, 0.0, 0.0, 0.0], "r²SCAN": [-13.1, -16.2, -16.2, 0.0, 0.0, 0.0], "RPBE": [-12.5, -15.2, -15.2, 0.0, 0.0, 0.0]}, "relaxation_volume_Å3": {"PBEsol": -13.5, "r²SCAN": -13.9, "RPBE": -14.1}}, "saddle": {"structure_in_PBEsol": {"point_group_within_0.04_Å": "-3m", "in_words": "One Si lies between the sites, with 6 Nb at 2.71 Å. A site of Nb, which in the perfect crystal has 8 neighbours at a mean 2.83 Å, is empty, with 7 Nb at 2.66 to 2.82 Å from its middle. A second has the same distances.", "nearest_atoms_Å": ["Si 0.00 0.00 0.00", "Nb -2.35 -2.35 2.35", "Nb 2.35 2.35 -2.35", "Nb 2.46 -0.80 0.80", "Nb -2.37 -2.37 -0.78", "Nb 2.37 -0.78 -2.37", "Nb -2.46 0.80 -0.80", "Nb -0.80 2.46 0.80", "Nb 0.80 0.80 2.46", "Nb 2.37 2.37 0.78", "Nb 0.80 -2.46 -0.80", "Nb 0.78 -2.37 2.37", "Nb -0.78 2.37 -2.37", "Nb -2.37 0.78 2.37", "Nb -0.80 -0.80 -2.46"]}, "Bader_charges_and_volumes_in_PBEsol": "Si -0.76 e and 20.3 Å³", "elastic_dipole_eV": {"PBEsol": [-12.8, -12.8, -12.8, 0.5, 0.5, -0.5], "r²SCAN": [-12.4, -12.4, -12.4, 0.5, 0.5, -0.5], "RPBE": [-11.5, -11.5, -11.5, 0.3, 0.3, -0.3]}, "relaxation_volume_Å3": {"PBEsol": -11.3, "r²SCAN": -11.4, "RPBE": -11.3}}, "hop": {"largest_moves_between_its_ends": "Si by (1.6, 1.6, -1.6) Å", "barrier_eV": {"PBEsol": 0.83, "r²SCAN": 0.98, "RPBE": 0.79}, "migration_dipole_eV": {"PBEsol": [2.6, 2.6, 2.6, 0.5, 0.5, -0.5], "r²SCAN": [2.8, 2.8, 2.8, 0.5, 0.5, -0.5], "RPBE": [2.8, 2.8, 2.8, 0.3, 0.3, -0.3]}, "migration_volume_Å3": {"PBEsol": 2.3, "r²SCAN": 2.6, "RPBE": 2.7}, "slopes_of_the_barrier": {"meV_per_%_of_biaxial_strain": {"(1 1 0), (1 0 -1), (0 1 -1)": {"PBEsol": -25, "r²SCAN": -26, "RPBE": -22}, "(1 -1 0), (1 0 1), (0 1 1)": {"PBEsol": 0, "r²SCAN": 0, "RPBE": -7}}, "meV_per_%_of_strain_under_uniaxial_stress": {"[1 0 0], [0 1 0], [0 0 1]": {"PBEsol": -8, "r²SCAN": -8, "RPBE": -8}}}, "classical_rates_with_an_assumed_prefactor_of_1e13_per_s": {"at_400_°C": {"log10_of_hops_per_s": {"PBEsol": 6.8, "r²SCAN": 5.6, "RPBE": 7.1}, "factor_at_1_GPa_of_pressure": {"PBEsol": 0.78, "r²SCAN": 0.76, "RPBE": 0.74}, "range_of_the_methods_in_decades": 1.5}}}, "agreement_of_the_methods": "Each of the defect's volumes and slopes has 3 methods. Of the 5 that aren't close to zero, they agree on every sign, and their range is a median 7% of the largest size.", "series_in_PBEsol": {"hydrostatic_pressure": {"volume_change_%": [-1.5, 0.0, 1.5], "pressure_GPa": [2.82, 0.0, -2.65], "lowest_form": {"mean_distance_from_Si_to_its_9_nearest_Nb_Å": [2.799, 2.814, 2.829], "mean_distance_from_an_empty_site_of_Nb_to_its_neighbours_Å": [2.665, 2.683, 2.703]}, "saddle": {"mean_distance_from_Si_to_its_6_nearest_Nb_Å": [2.698, 2.711, 2.725], "mean_distance_from_an_empty_site_of_Nb_to_its_neighbours_less_any_that_has_left_its_site_Å": [2.732, 2.749, 2.767]}, "barrier_eV": [0.872, 0.833, 0.794]}, "biaxial_strain_on_(1 1 0)_unless_another_is_named": {"strain_%": [-2.0, -1.0, 0.0, 1.0, 2.0], "stress_GPa": [-2.98, -1.47, 0.0, 1.09, 1.8], "volume_change_per_unit_strain": 0.49, "lowest_form": {"plane": ["(1 1 0)", "(1 1 0)", null, "(0 1 -1)", "(0 1 -1)"], "mean_distance_from_Si_to_its_9_nearest_Nb_Å": [2.809, 2.811, 2.814, 2.823, 2.832], "mean_distance_from_an_empty_site_of_Nb_to_its_neighbours_Å": [2.669, 2.676, 2.683, 2.69, 2.697]}, "saddle": {"plane": ["(1 -1 0)", "(1 -1 0)", null, "(1 1 0)", "(1 1 0)"], "mean_distance_from_Si_to_its_6_nearest_Nb_Å": [2.716, 2.714, 2.711, 2.721, 2.726], "mean_distance_from_an_empty_site_of_Nb_to_its_neighbours_less_any_that_has_left_its_site_Å": [2.742, 2.746, 2.749, 2.757, 2.764]}, "barrier_eV": [0.857, 0.845, 0.833, 0.832, 0.825]}, "uniaxial_stress_along_[1 0 0]_unless_another_is_named": {"strain_%": [-1.0, 0.0, 1.0], "stress_GPa": [-1.64, 0.0, 1.69], "volume_change_per_unit_strain": 0.3, "lowest_form": {"direction": ["[0 1 0]", null, "[1 0 0]"], "mean_distance_from_Si_to_its_9_nearest_Nb_Å": [2.813, 2.814, 2.821], "mean_distance_from_an_empty_site_of_Nb_to_its_neighbours_Å": [2.68, 2.683, 2.688]}, "saddle": {"mean_distance_from_Si_to_its_6_nearest_Nb_Å": [2.71, 2.711, 2.715], "mean_distance_from_an_empty_site_of_Nb_to_its_neighbours_less_any_that_has_left_its_site_Å": [2.745, 2.749, 2.753]}, "barrier_eV": [0.856, 0.833, 0.851]}}, "run_times": ["PBEsol relaxation and search for lower states of the perfect supercell, in the DFT code (128 atoms): 72 s on 32 vCPUs (AMD EPYC).", "PBEsol relaxation and search for lower states, in the DFT code (127 atoms): 312 s on 32 vCPUs (AMD EPYC).", "PBEsol relaxations and searches for lower states under strain of the perfect supercell, in the DFT code, 6 runs (128 atoms): 153 to 750 s each on 32 vCPUs (AMD EPYC, AMD EPYC 9755, Intel Xeon).", "PBEsol relaxations and searches for lower states under strain, in the DFT code, 3 runs (127 atoms): 1,127 to 3,095 s each on 32 vCPUs (AMD EPYC 9755, Intel Xeon).", "PBEsol saddle search, in the DFT code (127 atoms): 760 s on 32 vCPUs (AMD EPYC).", "PBEsol saddle search and search for lower states, in the DFT code (127 atoms): 238 s on 32 vCPUs (AMD EPYC).", "PBEsol saddle searches and searches for lower states under strain, in the DFT code, 3 runs (127 atoms): 881 to 3,430 s each on 32 vCPUs (AMD EPYC 9755, Intel Xeon).", "r²SCAN relaxation and search for lower states of the perfect supercell, in the DFT code (128 atoms): 108 s on 32 vCPUs (Intel Xeon).", "r²SCAN relaxation and search for lower states, in the DFT code (127 atoms): 662 s on 32 vCPUs (Intel Xeon).", "r²SCAN saddle search and search for lower states, in the DFT code (127 atoms): 961 s on 32 vCPUs (Intel Xeon).", "RPBE relaxation and search for lower states of the perfect supercell, in the DFT code (128 atoms): 79 s on 32 vCPUs (AMD EPYC).", "RPBE relaxation and search for lower states, in the DFT code (127 atoms): 314 s on 32 vCPUs (Intel Xeon).", "RPBE saddle search and search for lower states, in the DFT code (127 atoms): 444 s on 32 vCPUs (Intel Xeon)."]}